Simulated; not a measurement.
{"formula": "La12SnSi5", "space_group": "Immm", "property": "Mössbauer parameters", "of": {"nucleus": "119Sn"}, "method": {"name": "r²SCAN", "program": "dft", "known_error": "These runs use the DFT code's usual PAW data, as the ground state did."}, "notes": ["The parameters are for atoms at rest. Velocities are for the γ ray of 23.87 keV. The splitting has the sign of eQVzz, for the excited level's tabulated quadrupole moment Q of −132 mb (Stone, IAEA, INDC(NDS)-0833, 2021).", "The hyperfine field rests on the calculated magnetic order, leaves out its orbital and dipolar parts, and isn't given as a value. At Sb in Pd₂MnSb it was 15% too large (Phys. Rev. C 13, OSTI 7362589).", "The isomer shift is against CaSnO₃ or SnO₂, from the density at the nucleus by a straight line that is fitted to the measured shifts of 27 sites. How well it ranks similar crystals hasn't been tested.", "Spin–orbit coupling is left out, which can move the gradients at and beside Sn. In our tests it moved some heavy elements' by next to nothing, and Bi's in Bi₂Se₃ by over half.", "The gradients are those of the magnetic state, whose order, uneven filling of the orbitals or slight distortion can give a site a gradient or an asymmetry that the structure's symmetry forbids."], "caution": "The crystal's structure or ground state is in some doubt; see the notes after the results.", "structure": {"cell": {"a": 9.837, "b": 10.24, "c": 10.957}, "sites": [["La", "8l", 0, 0.1989, 0.2725], ["La", "8m", 0.2914, 0, 0.1816], ["La", "8n", 0.2337, 0.3165, 0], ["Sn", "2a", 0, 0, 0], ["Si", "2c", 0.5, 0.5, 0], ["Si", "4h", 0, 0.382, 0.5], ["Si", "4j", 0.5, 0, 0.3909]], "relaxed_in": "r²SCAN", "starting_structure": "a calculated one from the Alexandria database"}, "values": {"sites": {"Sn": {"isomer_shift_mm_per_s": 1.81, "quadrupole_splitting_mm_per_s": -0.87, "Vzz_1e21_V_per_m2": 10.4, "asymmetry": 0.24, "Vzz_axis": "along b", "contact_hyperfine_field_T": null}}}, "ground_state": {"method": "r²SCAN", "program": "dft", "energy_above_hull_meV_per_atom": 21, "magnetic_order": "antiferromagnetic", "kind_of_order_is_decided_in_this_method": false}, "notes_on_the_results": {"notes": ["At Sn the calculation gives a contact hyperfine field of zero.", "By Löwdin's projections in the DFT code, Sn's valence shell holds 1.42 s and 3.22 p electrons, of which the p orbital along the axis of Vzz holds 1.05 electrons, and the two across it 1.09 each on average. These counts move charge from anions to cations, so they compare only between sites with like neighbours, and to about 0.03 electron. In our tests an imbalance of under 0.2 electron followed the gradient poorly. In a few test crystals an s electron was worth about +3.6 mm/s of shift, and a p electron −0.4.", "The remaining notes are on the crystal's structure and ground state.", "The magnetic order is undecided, since the lowest states are too close to rank with confidence. Only some starts reach its moments, and DFT often gives such a metal moments that the real one lacks, so this one's may not be real."]}, "run_times": {"this_property": ["r²SCAN single point with electric field gradients (18 atoms, 7×7×7 k-mesh, spin-polarised): 7.3 min on 16 vCPUs (Intel Xeon).", "r²SCAN single point with electric field gradients on a coarser k-mesh as a check (18 atoms, 192 k-points, spin-polarised): 3.7 min on 16 vCPUs (Intel Xeon).", "r²SCAN single point, 2 runs (18 atoms, 192 k-points, spin-polarised): 3.4 to 3.8 min each on 16 vCPUs (AMD EPYC).", "Together these used 4.8 vCPU-hours."]}}